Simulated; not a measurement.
{"formula": "LiBaClF2", "space_group": "Cmcm", "property": "Bader charges", "method": {"name": "r²SCAN, with Bader's analysis of the density", "program": "our DFT code", "known_error": "In our tests on over 100 crystals, our DFT code's and VASP's mean charges of an element differed by 0.01 e in the median, and by about 0.3 e at most, in perchlorates, where our DFT code's match a calculation with all the electrons."}, "notes": ["A Bader charge is not an oxidation state: in a salt it's usually smaller, and in an alloy it also counts how the atoms share the space.", "Our own script averages the atoms' charges, and gives any maximum of the density on a bond between two like atoms of a non-metal or metalloid to those atoms.", "The remaining notes are on the crystal's structure and ground state.", "The gap of a halide in r²SCAN is typically 25 to 35% too narrow, by our tests."], "values": {"mean_charges_e": {"Li": 0.92, "Ba": 1.69, "Cl": -0.85, "F": -0.88}, "mean_basin_volumes_Å3": {"Li": 3.6, "Ba": 23.3, "Cl": 32.4, "F": 15.3}}, "structure": {"cell": {"a": 4.122, "b": 11.507, "c": 7.577}, "sites": [["Li", "4a", 0, 0, 0], ["Ba", "4c", 0, 0.2744, 0.25], ["Cl", "4c", 0, 0.5503, 0.25], ["F", "8f", 0, 0.1554, 0.5535]], "relaxed_in": "r²SCAN", "starting_structure": "a calculated one from the Alexandria database"}, "ground_state": {"method": "r²SCAN", "program": "our DFT code", "energy_above_hull_meV_per_atom": 62, "magnetic_order": "none"}, "run_times": {"this_property": ["Our DFT code, r²SCAN single point with Bader charges (10 atoms, 240 k-points): 27 s on 4 vCPUs (Intel Xeon)."]}}